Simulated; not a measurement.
{"formula": "K3Nb2AsSe11", "space_group": "Cc", "property": "a calculation that gave no result", "of": "the gap's shift by zero-point motion and by warming, and its slope", "method": {"name": "the gap with temperature, starting from the crystal as relaxed in r²SCAN+rVV10", "program": "Our DFT code for the ground state", "settings": {"functional": "PBEsol"}, "in_general": "Second-order perturbation theory (Allen, Heine and Cardona, non-adiabatic) shifts the ground state's band edges by PBEsol's or r²SCAN's harmonic phonons, corrected for long polar waves. Thermal expansion comes from a learned potential, which relaxes the crystal itself, and its effect from the ground state's method. Anharmonicity, spin–orbit coupling and excitons are omitted. PBE's zero-point shifts mostly lie within 25% of measured ones (Miglio and others, 2020), and slopes are usually too gentle. A run that names no functional takes r²SCAN where the tool allows that for the crystal, and otherwise PBEsol. In our tests on 15 crystals, r²SCAN's zero-point shifts were 40% over measured ones at the median. PBEsol's shifts are ABINIT's or Quantum ESPRESSO 7.5's, with our own pseudopotentials. r²SCAN's are VASP's, from displaced supercells. Our scripts join the sums and work out α, the expansion, supercells' force constants and, outside ABINIT, the longest waves."}, "notes": ["Its times may leave out other runs that it had begun."], "structure": {"cell": {"a": 14.928, "b": 12.868, "c": 9.944, "beta": 100.68}, "sites": [["K", "4a", 0, 0.0687, 0], ["K", "4a", 0.1174, 0.4192, 0.7527], ["K", "4a", 0.2453, 0.0758, 0.6643], ["Nb", "4a", 0.1996, 0.2265, 0.2715], ["Nb", "4a", 0.3851, 0.2927, 0.0865], ["As", "4a", 0.4619, 0.1501, 0.8164], ["Se", "4a", 0.0391, 0.1704, 0.6717], ["Se", "4a", 0.0881, 0.3115, 0.0707], ["Se", "4a", 0.1184, 0.3494, 0.4265], ["Se", "4a", 0.127, 0.0751, 0.3305], ["Se", "4a", 0.2031, 0.2017, 0.0107], ["Se", "4a", 0.2995, 0.4658, 0.0251], ["Se", "4a", 0.3088, 0.4064, 0.2503], ["Se", "4a", 0.3334, 0.2465, 0.4824], ["Se", "4a", 0.3695, 0.1548, 0.293], ["Se", "4a", 0.393, 0.3168, 0.8251], ["Se", "4a", 0.3957, 0.0916, 0.0096]], "relaxed_in": "r²SCAN+rVV10", "starting_structure": "a measured one from the Crystallography Open Database"}, "notes_on_the_results": {"notes": ["On the meshes that this cell's shape and symmetry call for, the gap with temperature could outlast the 20 hours that a run is given here."]}}